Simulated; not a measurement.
{"formula": "Ba4ZrRu3O12", "space_group": "R-3m", "property": "band gap and magnetic moments under pressure", "method": {"name": "r²SCAN, from cells of slightly less and more volume with the shape and atoms relaxed, at 0 K", "program": "dft", "known_error": "In our tests of r²SCAN on nine mostly stiff crystals without moments, the gap's dE/d ln V was on average 1.0 eV from the measured one and its dE/dP 7 meV per GPa, though a soft crystal's error per GPa can be many times that, and those tests say nothing of a magnet's slopes."}, "notes": ["The remaining notes are on the crystal's structure and ground state.", "r²SCAN can choose the wrong magnetic order, or give one to a crystal that really has none."], "caution": "The crystal's structure or ground state is in some doubt; see the notes after the results.", "structure": {"cell": {"a": 5.809, "c": 28.891}, "sites": [["Ba", "6c", 0, 0, 0.129], ["Ba", "6c", 0, 0, 0.2865], ["Zr", "3a", 0, 0, 0], ["Ru", "3b", 0, 0, 0.5], ["Ru", "6c", 0, 0, 0.4127], ["O", "18h", 0.1553, 0.8447, 0.4556], ["O", "18h", 0.1633, 0.8367, 0.6256]], "relaxed_in": "r²SCAN", "starting_structure": "a calculated one from the Materials Project"}, "values": {"gap_slope_with_pressure_meV_per_GPa": -11.6, "gap_slope_with_log_volume_eV": 1.52, "least_direct_gap_slope_with_log_volume_eV": 1.39, "log_moment_slope_with_log_volume": 0.63, "hydrostatic_bulk_modulus_GPa": 131}, "ground_state": {"method": "r²SCAN", "program": "dft", "energy_above_hull_meV_per_atom": 0, "band_gap_eV": 0.33, "magnetic_order": "antiferromagnetic", "kind_of_order_is_decided_in_this_method": false}, "notes_on_the_results": {"notes": ["With 1% less and more volume (steps of 0.01 in ln V), and the shape and atoms relaxed, in the same magnetic order, the pressure changes by +1.35 and −1.28 GPa, which is a bulk modulus of 131 GPa. Each 1% of volume changes a by 0.36% and c by 0.27%.", "The r²SCAN gap changes by −15 meV when squeezed and by +15 meV when stretched, so dE/d ln V is 1.52 eV and dE/dP is −11.6 meV per GPa.", "The least direct gap changes by −14 meV when squeezed and by +14 meV when stretched, so its dE/d ln V is 1.39 eV and its dE/dP is −10.6 meV per GPa.", "The integral of the spin density's size, which is 0.22 μB per atom, changes by −0.62% when squeezed and by +0.63% when stretched, so d ln m/d ln V is 0.63.", "The remaining notes are on the crystal's structure and ground state.", "The magnetic order is undecided, since the states that were compared may fill their orbitals differently.", "Without a U, the gap in r²SCAN of a compound with moments on an open d shell can be several times too narrow.", "The ground state leaves out spin–orbit coupling, which is strong on Ru, and can change or remove the moments, and with them the order and any gap."]}, "run_times": {"this_property": ["r²SCAN relaxation in a fixed cell, 7 runs (40 atoms, 80 k-points, spin-polarised): from 71 s (2 steps) to 2.6 min (5 steps) on 16 vCPUs (AMD EPYC), summing to 12 min.", "r²SCAN single point with band energies, 3 runs (40 atoms, 80 k-points, bands at 29 k-points, spin-polarised): 56 to 60 s each on 16 vCPUs (AMD EPYC), summing to 2.9 min.", "Together these used 4.1 vCPU-hours."]}}